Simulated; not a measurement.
{"formula": "Ca6MgIn", "space_group": "I4/mmm", "property": "Bader charges", "method": {"name": "r²SCAN, with Bader's analysis of the density", "program": "our DFT code", "known_error": "In our tests on over 100 crystals, our DFT code's and VASP's mean charges of an element differed by 0.01 e in the median, and by about 0.3 e at most, in perchlorates, where our DFT code's match a calculation with all the electrons."}, "notes": ["Sites are numbered by element in the order of the structure's list, and are given only where an element's atoms differ by 0.05 e or more.", "A Bader charge is not an oxidation state: in a salt it's usually smaller, and in an alloy it also counts how the atoms share the space.", "Our own script averages the atoms' charges, and gives any maximum of the density on a bond between two like atoms of a non-metal or metalloid to those atoms.", "Electrons between the atoms, as in an electride, count as an atom's unless the density has a maximum there."], "structure": {"cell": {"a": 5.486, "c": 19.216}, "sites": [["Ca", "4e", 0, 0, 0.2488], ["Ca", "8g", 0, 0.5, 0.1007], ["Mg", "2a", 0, 0, 0], ["In", "2b", 0, 0, 0.5]], "relaxed_in": "r²SCAN", "starting_structure": "a calculated one from the Alexandria database"}, "values": {"mean_charges_e": {"Ca": 0.7, "Mg": -1.66, "In": -2.57}, "charges_of_unlike_sites_e": {"Ca1": -0.15, "Ca2": 1.13}, "mean_basin_volumes_Å3": {"Ca": 29.1, "Mg": 52.9, "In": 61.6}}, "ground_state": {"method": "r²SCAN", "program": "our DFT code", "energy_above_hull_meV_per_atom": 41, "magnetic_order": "none"}, "run_times": {"this_property": ["Our DFT code, r²SCAN single point with Bader charges (8 atoms, 392 k-points): 24 s on 4 vCPUs (AMD EPYC)."]}}